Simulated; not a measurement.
{"formula": "Mg2Ga5", "space_group": "C2/m", "property": "plasma frequency and Fermi velocity", "method": {"name": "r²SCAN", "program": "The DFT code and BoltzTraP2 26.3.1", "known_error": "In our tests on 28 metals, its plasma frequencies missed the measured ones by 13% in the median and were mostly too high, most of all in the magnets Fe and FeSn, at 1.7 and 2.6 times the measured."}, "notes": ["BoltzTraP2 interpolated the bands from 3784 irreducible k-points. The sums over the Fermi surface are at 300 K, without spin–orbit coupling. The plasma frequency is Drude's, unscreened. All electrons are taken to have one mean free path λ, which isn't calculated. Correlations that make electrons heavier are left out."], "caution": "The crystal's structure or ground state is in some doubt; see the notes after the results.", "structure": {"cell": {"a": 9.497, "b": 4.051, "c": 6.614, "beta": 96.43}, "sites": [["Mg", "4i", 0.4253, 0, 0.2777], ["Ga", "2a", 0, 0, 0], ["Ga", "4i", 0.1437, 0, 0.4242], ["Ga", "4i", 0.2882, 0, 0.8504]], "relaxed_in": "r²SCAN", "starting_structure": "a calculated one from the Alexandria database"}, "values": {"plasma_frequency_eV": 8.35, "rms_fermi_velocity_1e5_m_per_s": 12.1, "resistivity_times_mean_free_path_1e-16_ohm_m2": 8.97, "lowest_plasma_frequency_eV": 8.16, "highest_plasma_frequency_eV": 8.46, "resistivity_times_mean_free_path_along_best_axis_1e-16_ohm_m2": 8.64, "resistivity_times_mean_free_path_along_worst_axis_1e-16_ohm_m2": 9.55}, "ground_state": {"method": "r²SCAN", "program": "dft", "energy_above_hull_meV_per_atom": 103, "magnetic_order": "none"}, "notes_on_the_results": {"notes": ["The plasma frequency is 8.46 eV at 14° from [101], 8.42 along b and 8.16 at 6° from [10−1], with a root mean square of 8.35. On their own k-mesh, these sums have 0.33 states per eV and atom at the Fermi level.", "The resistivity times λ is 8.64 × 10⁻¹⁶ Ω m² at 10° from [101], 8.76 along b and 9.55 at 10° from [10−1], with a harmonic mean of 8.97.", "The remaining notes are on the crystal's structure and ground state.", "Started from a learned potential's guess instead, DFT relaxes the crystal into another form, with space group C2/m and 18.40 Å³ per atom, which is 22 meV per atom lower.", "The crystal lies 103 meV per atom above another structure of this formula, one from the Materials Project in space group I4/mmm."]}, "run_times": {"this_property": ["r²SCAN single point with band energies, 8 runs (7 atoms, 360 k-points): from 6 s (bands at 164 k-points) to 18 s (bands at 1,892 k-points) on 16 vCPUs (AMD EPYC), summing to 94 s.", "BoltzTraP2, band interpolation and Boltzmann transport, 3 runs (7 atoms, 5 bands): from 11 s (164 irreducible k-points) to 15 s (437 irreducible k-points) on 4 vCPUs, summing to 39 s.", "BoltzTraP2, band interpolation and Boltzmann transport (7 atoms, 5 bands, 3,784 irreducible k-points): 38 s on 32 vCPUs (Intel Xeon).", "Together these used 48 vCPU-minutes."]}}